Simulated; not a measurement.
{"formula": "Sn4O(PO4)2", "space_group": "P2_1/c", "property": "electric field gradients and quadrupole couplings", "method": {"name": "r²SCAN", "program": "dft", "known_error": "In our tests on 74 crystals, 83 quadrupole couplings of various elements lay typically 10% from the measured ones, and within 25% four times in five, though small ones can be far off."}, "notes": ["The gradients are for atoms at rest. Vzz is the tensor's principal value of largest size. A coupling is the size of eQVzz/h, for the isotope's tabulated quadrupole moment Q (Stone, IAEA, INDC(NDS)-0833, 2021). A site's number counts its element's sites in the structure's order.", "Spin–orbit coupling is left out, which can move the gradients at and beside Sn. In our tests it moved some heavy elements' by next to nothing, and Bi's in Bi₂Se₃ by over half.", "The remaining notes are on the crystal's structure and ground state.", "The gap in r²SCAN is typically 20 to 30% too narrow, by our tests."], "values": {"sites": {"Sn1": {"Vzz_1e21_V_per_m2": -29.6, "asymmetry": 0.26}, "Sn2": {"Vzz_1e21_V_per_m2": -30.0, "asymmetry": 0.38}, "Sn3": {"Vzz_1e21_V_per_m2": -23.4, "asymmetry": 0.12}, "Sn4": {"Vzz_1e21_V_per_m2": -27.2, "asymmetry": 0.31}, "P1": {"Vzz_1e21_V_per_m2": 2.1, "asymmetry": 0.27}, "P2": {"Vzz_1e21_V_per_m2": 1.41, "asymmetry": 0.5}, "O1": {"Vzz_1e21_V_per_m2": 9.22, "asymmetry": 0.59, "Vzz_axis": "towards a neighbouring P", "isotope": "17O", "quadrupole_coupling_size_MHz": 5.71, "highest_NQR_line_MHz": 1.62}, "O2": {"Vzz_1e21_V_per_m2": 9.72, "asymmetry": 0.37, "Vzz_axis": "towards a neighbouring P", "isotope": "17O", "quadrupole_coupling_size_MHz": 6.02, "highest_NQR_line_MHz": 1.76}, "O3": {"Vzz_1e21_V_per_m2": -7.57, "asymmetry": 0.09, "Vzz_axis": "at 90° to its shortest bond (to Sn)", "isotope": "17O", "quadrupole_coupling_size_MHz": 4.69, "highest_NQR_line_MHz": 1.4}, "O4": {"Vzz_1e21_V_per_m2": 8.36, "asymmetry": 0.47, "Vzz_axis": "at 13° to its shortest bond (to P)", "isotope": "17O", "quadrupole_coupling_size_MHz": 5.17, "highest_NQR_line_MHz": 1.49}, "O5": {"Vzz_1e21_V_per_m2": 9.41, "asymmetry": 0.64, "Vzz_axis": "towards a neighbouring P", "isotope": "17O", "quadrupole_coupling_size_MHz": 5.82, "highest_NQR_line_MHz": 1.64}, "O6": {"Vzz_1e21_V_per_m2": 10.0, "asymmetry": 0.35, "Vzz_axis": "at 13° to its shortest bond (to P)", "isotope": "17O", "quadrupole_coupling_size_MHz": 6.19, "highest_NQR_line_MHz": 1.81}, "O7": {"Vzz_1e21_V_per_m2": 10.4, "asymmetry": 0.25, "Vzz_axis": "along b (towards a neighbouring P)", "isotope": "17O", "quadrupole_coupling_size_MHz": 6.46, "highest_NQR_line_MHz": 1.91}, "O8": {"Vzz_1e21_V_per_m2": 10.5, "asymmetry": 0.07, "Vzz_axis": "towards a neighbouring P", "isotope": "17O", "quadrupole_coupling_size_MHz": 6.48, "highest_NQR_line_MHz": 1.94}, "O9": {"Vzz_1e21_V_per_m2": 9.6, "asymmetry": 0.32, "Vzz_axis": "towards a neighbouring P", "isotope": "17O", "quadrupole_coupling_size_MHz": 5.94, "highest_NQR_line_MHz": 1.75}}}, "structure": {"cell": {"a": 7.432, "b": 9.544, "c": 14.729, "beta": 110.93}, "sites": [["Sn", "4e", 0.1021, 0.178, 0.3992], ["Sn", "4e", 0.166, 0.1228, 0.6712], ["Sn", "4e", 0.3455, 0.0222, 0.1187], ["Sn", "4e", 0.3566, 0.6647, 0.9048], ["P", "4e", 0.0718, 0.5735, 0.3375], ["P", "4e", 0.4044, 0.6611, 0.146], ["O", "4e", 0.02, 0.188, 0.2429], ["O", "4e", 0.0832, 0.5159, 0.6447], ["O", "4e", 0.1151, 0.5402, 0.8846], ["O", "4e", 0.1876, 0.6578, 0.4289], ["O", "4e", 0.1934, 0.6101, 0.1239], ["O", "4e", 0.206, 0.0225, 0.8063], ["O", "4e", 0.4214, 0.6831, 0.6697], ["O", "4e", 0.4639, 0.0749, 0.269], ["O", "4e", 0.4638, 0.6265, 0.0582]], "relaxed_in": "r²SCAN", "starting_structure": "a calculated one from the Materials Project"}, "ground_state": {"method": "r²SCAN", "program": "dft", "energy_above_hull_meV_per_atom": 2, "magnetic_order": "none"}, "notes_on_the_results": {"notes": ["By Löwdin's projections, O6's p orbital along the axis of Vzz holds 1.52 electrons, and the two across it 1.79 each on average; O7's p orbital along the axis of Vzz holds 1.52 electrons, and the two across it 1.79 each on average; O8's p orbital along the axis of Vzz holds 1.52 electrons, and the two across it 1.80 each on average. These counts move charge from anions to cations, so they compare only between sites with like neighbours, and to about 0.03 electron. In our tests such counts followed large changes of a gradient, but not always those of about 10%."]}, "run_times": {"this_property": ["r²SCAN single point with electric field gradients (60 atoms, 40 k-points): 32 s on 16 vCPUs (AMD EPYC).", "r²SCAN single point (60 atoms, 40 k-points): 60 s on 16 vCPUs (AMD EPYC).", "Together these used 25 vCPU-minutes."]}}